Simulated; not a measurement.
{"formula": "ScZrSn", "space_group": "P4/nmm", "property": "relaxed structure and formation energy", "method": {"name": "r²SCAN", "program": "dft", "known_error": "On alloys and other crystals with few anions or none in our tests, it missed measured formation enthalpies by 0.05 eV per atom and volumes by 1.5% on average. Its competing phases and elements may have used one too. Put on one zero, their energies agreed within 0.13 meV per atom in nine of ten, but about one magnetic run in fifty ended in another state."}, "notes": ["A learned potential took the relaxation's first steps, and DFT finished it. No distortion of lower symmetry was looked for, except any that an order of spins or orbitals brings, so the crystal may be unstable against one.", "The values with spin–orbit coupling rest on a further run, with no atom moved. All the others leave it out.", "The hull is built from a list of measured and predicted phases of these elements, in the same method. Most of those were relaxed by a learned potential and then loosely by DFT, which in a few left the potential's cell as it was.", "In our tests the cohesive energies of 22 transition metals missed by 0.4 eV per atom on average, and a compound carries its elements' errors in proportion.", "The states at the Fermi level are averaged over about 0.1 eV.", "Our list of phases has no other structure of this formula, so none was compared.", "r²SCAN puts grey tin, the reference for Sn, about 0.1 eV per atom too far below white tin, the metal (against the real difference in Mehl et al., arXiv:2010.07168). So a metal's formation energy can be about 0.1 eV too high for each Sn atom, as our fit to measured intermetallics also finds, with a wide scatter. That changes its energy above the hull only where elemental Sn is a competing phase."], "values": {"formation_energy_eV_per_atom": -0.625, "energy_above_hull_meV_per_atom": 1, "cohesive_energy_eV_per_atom": 4.95, "band_gap_eV": 0.0, "states_at_fermi_level_per_eV_per_atom": 0.54, "unenhanced_sommerfeld_coefficient_mJ_per_K2_per_mol_of_atoms": 1.27, "density_g_per_cm3": 5.93, "volume_Å3_per_atom": 23.79, "magnetic_order": "none", "formation_energy_with_spin_orbit_eV_per_atom": -0.627, "band_gap_with_spin_orbit_eV": 0.0, "states_at_fermi_level_with_spin_orbit_per_eV_per_atom": 0.52, "dimensions_of_bonding": 3, "is_polar": false, "nearest_neighbours_Å": {"Sc–Sn": 3.01, "Zr–Zr": 3.01}, "neighbours": {"Sc": "5 Sn (1 at 3.01 and 4 at 3.04 Å) and 4 Zr at 3.40 Å", "Zr": "4 Zr at 3.01 Å, 4 Sn at 3.08 Å and 4 Sc at 3.40 Å [cuboctahedron]", "Sn": "5 Sc (1 at 3.01 and 4 at 3.04 Å) and 4 Zr at 3.08 Å"}, "shortest_distances_of_other_pairs_Å": {"Sc–Sc": 3.97}, "lowest_mixture_of_other_formulas": [{"formula": "Sc5Sn3", "space_group": "P6_3/mcm", "share_of_atoms": 0.533, "formation_energy_eV_per_atom": -0.753, "structure_is_from": "the Materials Project"}, {"formula": "Zr5Sn3", "space_group": "P6_3/mcm", "share_of_atoms": 0.356, "formation_energy_eV_per_atom": -0.633, "structure_is_from": "the Materials Project"}, {"formula": "Zr", "share_of_atoms": 0.111}], "energy_above_that_mixture_meV_per_atom": 1}, "structure": {"origin_choice": 2, "cell": {"a": 4.254, "c": 7.888}, "sites": [["Sc", "2c", 0.25, 0.25, 0.336], ["Zr", "2a", 0.75, 0.25, 0], ["Sn", "2c", 0.25, 0.25, 0.7175]], "relaxed_in": "r²SCAN", "before_relaxation": {"source": "a calculated one from the Alexandria database", "space_group": "P4/nmm", "origin_choice": 2, "cell": {"a": 4.254, "c": 7.897}, "sites": [["Sc", "2c", 0.25, 0.25, 0.3362], ["Zr", "2a", 0.75, 0.25, 0], ["Sn", "2c", 0.25, 0.25, 0.7165]]}}, "notes_on_the_results": {"notes": ["The formation energy is relative to hcp Sc (ferromagnetic in r²SCAN, unlike the real metal; the moments lower it by about 40 meV per atom), ω-Zr (lower in r²SCAN than its usual form) and grey Sn.", "The relaxed crystal is itself among the listed phases, one from Alexandria.", "No lower state came from starting with parallel or opposed spins. The first, coarse run had moments, which died in the relaxation."]}, "run_times": {"relaxation_and_ground_state": ["The learned potential PET-MAD, first guess at the structure, which DFT may not use (6 atoms): 9 s on 4 vCPUs (AMD EPYC).", "r²SCAN single point, 11 runs: from 7 s (6 atoms, 294 k-points, light settings) to 31 s (12 atoms, 196 k-points, spin-polarised, light settings) on 4 vCPUs, summing to 2.8 min.", "r²SCAN single point, 2 runs (12 atoms, spin-polarised, light settings): 11 s (147 k-points) and 19 s (150 k-points) on 16 vCPUs (AMD EPYC).", "r²SCAN relaxation (6 atoms, 294 k-points, spin-polarised, 5 steps): 29 s on 4 vCPUs (Intel Xeon Platinum 8259CL).", "r²SCAN relaxation (6 atoms, 294 k-points, spin-polarised, 5 steps): 21 s on 16 vCPUs (Intel Xeon).", "r²SCAN single point with band energies (6 atoms, 294 k-points, bands at 160 k-points): 11 s on 4 vCPUs (Intel Xeon 6975P-C).", "r²SCAN single point with density of states (6 atoms, 128 k-points, 1,024-point k-mesh for the density of states): 11 s on 4 vCPUs (AMD EPYC).", "r²SCAN+SOC single point with density of states (6 atoms, 128 k-points, 1,024-point k-mesh for the density of states): 17 s on 4 vCPUs (AMD EPYC 9R45).", "Together these used 30 vCPU-minutes."]}}